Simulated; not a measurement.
{"material": "amorphous Lu₀.₆Ga₀.₄O₁.₀₉N₀.₂₇ on SiGe", "family": "amorphous insulators on silicon, germanium and other cubic channels", "design": {"channel": "SiGe", "host": "Lu", "guest": "Ga", "share": 0.4, "nitrogen": 0.2}, "what": "one cell of amorphous Lu₀.₆Ga₀.₄O₁.₀₉N₀.₂₇", "formula": "Ga19Lu28N13O51", "method": "Quenched from the melt with the learned potential PET-MAD, which also gave the vibrations, and relaxed with its cell in r²SCAN (our DFT code). The gap with vibrations is from one snapshot, so its difference from the gap at rest is noisy. A gap is at Γ. It passes over one filled level for every 20 anions, and up to as many empty ones that are spread over fewer than ten atoms. The optical permittivity is from r²SCAN in VASP.", "check_against_measurements": {"summary": "This method failed its check, against internal photoemission from one group on 12 channels and photoemission from seven groups on silicon. Between channels, a change in the insulator's conduction edge over the channel's valence edge was 0.68 eV off (root mean square), where 0.5 was allowed and predicting no change gives 0.70. A change of insulator was 0.69 eV off for electrons, against 0.64, and 0.87 for holes, against 0.92. Without silica, both were about twice as far off as predicting no change. Against internal photoemission, the conduction edges of insulators other than silica lay 0.5 eV too low on silicon, on average, and 0.5 eV too high on germanium. Barriers for holes were 0.7 eV too high on average, and Al₂O₃'s and HfO₂'s on silicon 0.9 to 2.3 eV too high. Nine of the alloy channels weren't compared, SiGe among them. The channel's gap, which the barrier for electrons subtracts, is unchecked, as are the density, the permittivity and the bonds.", "properties": {}}, "caveats": ["By our own rule, a cell is partly crystallised if its cations' strongest Bragg peak is over half a perfect crystal's. Glassy ones have 0.15 to 0.4 of it, and some lie between.", "The hybrid's gaps of these glasses can miss those of real films by about 2 eV either way. Silica's is 9.9 eV against a measured 8.9 (Afanas'ev and Stesmans, 2000)."], "quench_ps": 13.8, "partly_crystallised": false, "density_g_cm3": 7.882, "optical_permittivity_zz": 3.959, "gap_ev": {"r2scan": 2.77, "hse06": 3.76, "dielectric_dependent_pbe0": 4.51, "dielectric_dependent_pbe0_with_vibrations": 4.471}, "cations": {"Ga": {"anions_around": 4.0, "median_bond_angstrom": 1.899}, "Lu": {"anions_around": 6.107, "median_bond_angstrom": 2.258}}, "largest_force_left_ev_angstrom": 0.025, "structure_from_learned_potential": {"lattice_angstrom": [[11.5, 0.0, 0.0], [0.0, 11.5, 0.0], [0.0, 0.0, 11.5]], "sites_fractional": [["Lu", 0.3867, 0.7296, 0.3874], ["O", 0.3661, 0.8889, 0.2789], ["O", 0.1696, 0.9609, 0.1775], ["Lu", 0.8185, 0.8617, 0.139], ["Ga", 0.051, 0.0194, 0.7519], ["Lu", 0.9648, 0.5941, 0.319], ["O", 0.887, 0.256, 0.2719], ["Lu", 0.8679, 0.8682, 0.8547], ["Ga", 0.5072, 0.9895, 0.4802], ["O", 0.3139, 0.9875, 0.7479], ["Ga", 0.834, 0.122, 0.6274], ["O", 0.1642, 0.6403, 0.9438], ["Lu", 0.4848, 0.271, 0.172], ["Ga", 0.0531, 0.0854, 0.4909], ["Ga", 0.6466, 0.8124, 0.6373], ["Ga", 0.0168, 0.1473, 0.2451], ["O", 0.6576, 0.5917, 0.8874], ["Lu", 0.7632, 0.1103, 0.2991], ["Ga", 0.4867, 0.6223, 0.7477], ["O", 0.3534, 0.7806, 0.5636], ["O", 0.2065, 0.7636, 0.3751], ["O", 0.8862, 0.1158, 0.4682], ["N", 0.5094, 0.3726, 0.5496], ["Lu", 0.859, 0.3528, 0.8212], ["O", 0.6753, 0.1612, 0.6372], ["O", 0.313, 0.5148, 0.4067], ["Ga", 0.9204, 0.0764, 0.0238], ["O", 0.6831, 0.2979, 0.8507], ["O", 0.2554, 0.1371, 0.0078], ["N", 0.0298, 0.008, 0.9192], ["O", 0.0587, 0.9258, 0.4675], ["O", 0.163, 0.6283, 0.6953], ["N", 0.6144, 0.6497, 0.6453], ["Lu", 0.6921, 0.4986, 0.5355], ["Lu", 0.5639, 0.4192, 0.909], ["Lu", 0.1945, 0.367, 0.3733], ["O", 0.6365, 0.1479, 0.1602], ["Lu", 0.5505, 0.5697, 0.203], ["N", 0.5434, 0.9419, 0.6317], ["O", 0.7241, 0.3248, 0.4571], ["Ga", 0.7437, 0.635, 0.758], ["O", 0.3529, 0.0506, 0.493], ["O", 0.7789, 0.9788, 0.9868], ["N", 0.8934, 0.9928, 0.7005], ["Lu", 0.2201, 0.5318, 0.1456], ["Lu", 0.9818, 0.5539, 0.6309], ["Lu", 0.2068, 0.4849, 0.8199], ["O", 0.0832, 0.4505, 0.2581], ["Lu", 0.9305, 0.3648, 0.1187], ["O", 0.8546, 0.5152, 0.1981], ["Ga", 0.2924, 0.1015, 0.6343], ["O", 0.2019, 0.4131, 0.9964], ["O", 0.099, 0.8641, 0.708], ["Ga", 0.602, 0.2415, 0.5108], ["N", 0.1239, 0.1707, 0.368], ["O", 0.377, 0.6376, 0.184], ["Lu", 0.3056, 0.8075, 0.1278], ["O", 0.0101, 0.6866, 0.5001], ["O", 0.521, 0.4032, 0.289], ["N", 0.5537, 0.0377, 0.878], ["O", 0.857, 0.2203, 0.9907], ["N", 0.9244, 0.0231, 0.187], ["O", 0.6796, 0.7057, 0.1709], ["Ga", 0.5731, 0.0755, 0.7235], ["N", 0.4181, 0.4808, 0.7906], ["O", 0.0656, 0.2281, 0.1134], ["O", 0.6133, 0.4587, 0.0777], ["Lu", 0.5257, 0.9732, 0.218], ["O", 0.8883, 0.4617, 0.9662], ["Ga", 0.2126, 0.2756, 0.0767], ["Lu", 0.9226, 0.8405, 0.579], ["Lu", 0.1691, 0.7639, 0.5541], ["Lu", 0.0636, 0.8464, 0.2883], ["N", 0.1257, 0.1296, 0.6408], ["O", 0.8883, 0.7704, 0.2956], ["Ga", 0.1594, 0.0052, 0.0185], ["Lu", 0.5543, 0.8521, 0.9139], ["O", 0.2486, 0.3403, 0.69], ["Ga", 0.4075, 0.3609, 0.6766], ["O", 0.0403, 0.4139, 0.7617], ["Ga", 0.0904, 0.2985, 0.6544], ["O", 0.4837, 0.8663, 0.079], ["O", 0.426, 0.1865, 0.7041], ["O", 0.7541, 0.8281, 0.5206], ["Ga", 0.0361, 0.6907, 0.034], ["Lu", 0.904, 0.3216, 0.449], ["O", 0.4071, 0.1179, 0.2321], ["Ga", 0.4601, 0.4614, 0.4217], ["O", 0.5365, 0.8563, 0.3955], ["N", 0.1092, 0.69, 0.1764], ["Lu", 0.7748, 0.5863, 0.0434], ["O", 0.5923, 0.1107, 0.4143], ["O", 0.4828, 0.2585, 0.983], ["O", 0.6984, 0.8196, 0.796], ["O", 0.295, 0.3409, 0.201], ["Lu", 0.3913, 0.1278, 0.8861], ["O", 0.8652, 0.5112, 0.4634], ["O", 0.0715, 0.391, 0.5176], ["O", 0.8877, 0.7098, 0.7196], ["Lu", 0.2726, 0.046, 0.3183], ["Lu", 0.2181, 0.7738, 0.8273], ["Ga", 0.4073, 0.8669, 0.6866], ["O", 0.9111, 0.2632, 0.649], ["O", 0.7036, 0.9352, 0.2651], ["O", 0.5674, 0.6049, 0.3945], ["Lu", 0.6963, 0.7683, 0.3558], ["O", 0.252, 0.8846, 0.9691], ["N", 0.8915, 0.7418, 0.9991], ["N", 0.418, 0.7587, 0.8107], ["O", 0.8016, 0.4896, 0.696], ["Lu", 0.6743, 0.1556, 0.9755]]}, "structure_after_r2scan": {"lattice_angstrom": [[11.654, -0.136, -0.051], [-0.136, 11.209, 0.031], [-0.051, 0.031, 11.65]], "sites_fractional": [["Lu", 0.3672, 0.7354, 0.3695], ["O", 0.3703, 0.8845, 0.2507], ["O", 0.1752, 0.9629, 0.1556], ["Lu", 0.8134, 0.8592, 0.1425], ["Ga", 0.0384, 0.0263, 0.75], ["Lu", 0.9643, 0.5975, 0.3261], ["O", 0.894, 0.2556, 0.2728], ["Lu", 0.8784, 0.8594, 0.8552], ["Ga", 0.5075, 0.9852, 0.4772], ["O", 0.2816, 0.9287, 0.6845], ["Ga", 0.826, 0.1237, 0.6241], ["O", 0.1858, 0.705, 0.9872], ["Lu", 0.489, 0.2724, 0.1696], ["Ga", 0.048, 0.0894, 0.4898], ["Ga", 0.646, 0.8031, 0.6397], ["Ga", 0.0208, 0.1482, 0.2449], ["O", 0.6594, 0.5917, 0.8972], ["Lu", 0.7626, 0.1134, 0.3015], ["Ga", 0.4833, 0.6098, 0.7525], ["O", 0.3518, 0.7366, 0.5526], ["O", 0.2148, 0.8404, 0.3889], ["O", 0.8824, 0.1207, 0.4681], ["N", 0.5032, 0.3671, 0.551], ["Lu", 0.8628, 0.3463, 0.8259], ["O", 0.6666, 0.1577, 0.6304], ["O", 0.3153, 0.5215, 0.3911], ["Ga", 0.9243, 0.0705, 0.0264], ["O", 0.6886, 0.2911, 0.8541], ["O", 0.2457, 0.1742, 0.9798], ["N", 0.0311, 0.0097, 0.9176], ["O", 0.037, 0.9277, 0.4752], ["O", 0.1647, 0.6387, 0.7232], ["N", 0.6109, 0.6366, 0.6547], ["Lu", 0.693, 0.4968, 0.5387], ["Lu", 0.5687, 0.4096, 0.9124], ["Lu", 0.1953, 0.3631, 0.3718], ["O", 0.64, 0.1489, 0.1612], ["Lu", 0.5451, 0.5674, 0.2065], ["N", 0.5389, 0.9292, 0.6256], ["O", 0.7218, 0.3238, 0.4547], ["Ga", 0.7412, 0.6258, 0.764], ["O", 0.3603, 0.0567, 0.485], ["O", 0.7835, 0.9726, 0.9878], ["N", 0.8823, 0.9951, 0.7024], ["Lu", 0.2205, 0.5446, 0.1596], ["Lu", 0.9829, 0.555, 0.6403], ["Lu", 0.2157, 0.4841, 0.8163], ["O", 0.0818, 0.448, 0.2647], ["Lu", 0.9375, 0.3666, 0.1204], ["O", 0.8576, 0.5127, 0.2027], ["Ga", 0.2864, 0.0834, 0.6246], ["O", 0.187, 0.4444, 0.001], ["O", 0.0688, 0.8611, 0.7223], ["Ga", 0.5964, 0.2402, 0.5037], ["N", 0.1293, 0.1608, 0.3654], ["O", 0.3786, 0.6477, 0.1799], ["Lu", 0.3179, 0.8212, 0.0932], ["O", 0.0277, 0.6868, 0.5112], ["O", 0.5146, 0.3984, 0.2973], ["N", 0.5609, 0.0286, 0.8708], ["O", 0.861, 0.2167, 0.9956], ["N", 0.9306, 0.0172, 0.1889], ["O", 0.6795, 0.7014, 0.1736], ["Ga", 0.5711, 0.0648, 0.7196], ["N", 0.4206, 0.4626, 0.7985], ["O", 0.0706, 0.2295, 0.1142], ["O", 0.6038, 0.4516, 0.0846], ["Lu", 0.5299, 0.9746, 0.215], ["O", 0.8842, 0.4595, 0.9689], ["Ga", 0.2093, 0.2971, 0.0711], ["Lu", 0.9167, 0.8362, 0.584], ["Lu", 0.1728, 0.7918, 0.5613], ["Lu", 0.0547, 0.8654, 0.2889], ["N", 0.1253, 0.1268, 0.6379], ["O", 0.8843, 0.7721, 0.3048], ["Ga", 0.1645, 0.0295, 0.008], ["Lu", 0.5642, 0.8398, 0.9069], ["O", 0.2474, 0.3504, 0.6807], ["Ga", 0.4051, 0.3468, 0.6787], ["O", 0.0466, 0.4102, 0.7632], ["Ga", 0.0929, 0.2976, 0.6521], ["O", 0.4974, 0.8733, 0.0669], ["O", 0.4074, 0.1647, 0.7117], ["O", 0.7493, 0.8146, 0.5238], ["Ga", 0.042, 0.7102, 0.0615], ["Lu", 0.902, 0.3259, 0.4496], ["O", 0.4073, 0.1162, 0.2254], ["Ga", 0.4594, 0.4661, 0.4262], ["O", 0.5271, 0.8516, 0.3883], ["N", 0.1021, 0.6934, 0.2085], ["Lu", 0.7765, 0.5825, 0.0505], ["O", 0.5943, 0.1066, 0.4081], ["O", 0.4913, 0.2447, 0.9849], ["O", 0.7067, 0.8147, 0.7922], ["O", 0.2952, 0.3519, 0.1945], ["Lu", 0.3945, 0.1101, 0.8965], ["O", 0.8662, 0.5164, 0.4756], ["O", 0.0733, 0.3855, 0.5137], ["O", 0.886, 0.7003, 0.7243], ["Lu", 0.2754, 0.0318, 0.3139], ["Lu", 0.2138, 0.7964, 0.8269], ["Ga", 0.4099, 0.8326, 0.6675], ["O", 0.9103, 0.2652, 0.6482], ["O", 0.7039, 0.935, 0.269], ["O", 0.5787, 0.5985, 0.398], ["Lu", 0.6916, 0.765, 0.3584], ["O", 0.2874, 0.9438, 0.9419], ["N", 0.8977, 0.7414, 0.0113], ["N", 0.4173, 0.751, 0.8107], ["O", 0.8002, 0.4817, 0.7028], ["Lu", 0.6779, 0.1462, 0.9771]]}, "run_times": ["r²SCAN and HSE06 on the channel's crystal in our DFT code (8 atoms): 40 s on 16 vCPUs (AMD EPYC).", "melt, quench and vibrations of the glass with PET-MAD, 6 runs (111 atoms): 1,214 to 3,063 s each on 4 vCPUs (AMD EPYC, Intel Xeon).", "r²SCAN relaxation of the glass in our DFT code, 6 runs (111 atoms): 275 to 1,348 s each on 16 vCPUs (AMD EPYC, Intel Xeon).", "levels of the glass in our DFT code, once with HSE06 and twice with dielectric-dependent PBE0, 6 runs (111 atoms): 547 to 799 s each on 16 vCPUs (AMD EPYC).", "melt and quench of the insulator on the channel with PET-MAD, 10 runs (232 atoms): 515 to 1,871 s each on 16 vCPUs (AMD EPYC, Intel Xeon).", "r²SCAN relaxation of the stack in our DFT code, 10 runs (232 atoms): 303 to 529 s each on 16 vCPUs (AMD EPYC)."]}